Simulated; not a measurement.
{"formula": "Ga0.938Fe0.062As", "space_group": "F-43m", "property": "random alloy", "of": {"alloy": "Ga1-xFexAs", "x": 0.062}, "method": {"name": "r²SCAN on a special quasirandom cell of 64 atoms, at 0 K and without the entropy of mixing; the gap is HSE06's without spin–orbit coupling, from that cell's highest filled level to its lowest empty one", "program": "The DFT code, and icet 4.0 for the arrangement", "known_error": "In our tests on 44 magnetic insulators of 3d metals, HSE06 missed the measured gap, mostly an edge of absorption, by 0.7 eV on average, and was usually too wide."}, "notes": ["The gap is that of one small arrangement, whose outermost levels may lie on a few atoms, so it can differ in a larger cell.", "In our tests two codes' mixing energies differed by up to 1.3 meV per atom, which here would be 0.04 eV in the interaction parameter.", "The cell's spins were started in the antiferromagnetic order that was found for FeAs. No other start was tried, so a lower state may exist, and a real alloy's spins may be disordered. The mixing energy is taken from each end member's own lowest state, which for GaAs has no moments.", "Without a U, r²SCAN's gap in a compound with moments on an open d shell can be several times too narrow, or missing.", "HSE06 can hold up the moments of an open d shell, and open a false gap in a compound that is really a metal, or make a real gap far too wide.", "r²SCAN can choose the wrong magnetic order for an end member, or give one to a crystal that really has none.", "The cell holds only 2 Fe atoms, so it is a rough stand-in for a random alloy.", "The distances are means over each shared site's 4 nearest atoms.", "r²SCAN puts the magnetic metals Cr, Fe and Co too low in energy beside many of their compounds, so one that has been made can seem unstable, most of all where that element is among its competing phases. In our tests, the formation energies of CoSb, Co₂P, Zr₂Co, HfCo₂, FeGe, FeSi and Cr₃Si lay about 0.1 to 0.2 eV per atom above measured ones, but those of Pt's alloys with Cr or Fe (CrPt₃, FePt, FePt₃ and Fe₃Pt) lay about as far below."], "caution": "Some of these results are doubtful; see the notes after them.", "values": {"band_gap_eV": 1.18, "mixing_energy_meV_per_atom": 5.6, "interaction_parameter_eV_per_shared_site": 0.192, "formation_energy_eV_per_atom": -0.406, "net_spin_moment_μB_per_atom": 0.0, "mean_sizes_of_spin_moments_in_atomic_spheres_μB": {"Fe": 3.43}, "density_g_per_cm3": 5.26, "volume_Å3_per_atom": 22.7, "volume_above_vegards_law_percent": 0.3, "mean_nearest_neighbour_distances_Å": {"Ga–As": 2.45, "Fe–As": 2.42}}, "structure": {"cell": {"a": 5.663}, "sites": [[{"Ga": 0.938, "Fe": 0.062}, "4a", 0, 0, 0], ["As", "4c", 0.25, 0.25, 0.25]], "relaxed_in": "r²SCAN", "starting_structure": "one between the relaxed GaAs and FeAs, both begun in the structure of GaAs, which is a measured one from the Crystallography Open Database"}, "ground_state": {"method": "r²SCAN", "program": "dft", "energy_above_hull_meV_per_atom": 26}, "notes_on_the_results": {"notes": ["By a learned potential, FeAs would distort in this structure and gain 301 meV per atom. Its energy and volume leave that out, while the alloy's cell was free to distort, so the mixing energy may be too low, and the departure from Vegard's law may be the distortion's.", "Among measured and predicted phases the hull is of GaAs (F-43m) and FeAs (Pnma), and lies 20 meV per atom below the end members in this structure, from which the mixing energy is taken.", "The structure is the supercell's average, in GaAs's symmetry, and the atoms lie up to 0.04 Å from its sites. A learned potential took the relaxation's first steps, and DFT finished it.", "The formation energy is relative to α-Ga, ferromagnetic bcc Fe and black As (not its usual form)."]}, "run_times": {"this_property": ["r²SCAN single point, 2 runs (2 atoms): 4 s (9×9×9 k-mesh) and 11 s (6×6×6 k-mesh, spin-polarised) on 4 vCPUs (Intel Xeon).", "r²SCAN relaxation (2 atoms, 7×7×7 k-mesh, 4 steps): 10 s on 4 vCPUs (Intel Xeon).", "r²SCAN single point with band energies, 2 runs (2 atoms, 8×8×8 k-mesh): 6 s (bands at 2 k-points) and 14 s (bands at 96 k-points) on 4 vCPUs (Intel Xeon).", "The learned potential PET-OMat, first guess at the structure, which DFT may not use (2 atoms): 9 s on 4 vCPUs (AMD EPYC).", "r²SCAN single point, 10 runs: from 6 s (2 atoms, 6×6×6 k-mesh, spin-polarised) to 31 s (8 atoms, 600 k-points, spin-polarised) on 4 vCPUs, summing to 2.5 min.", "r²SCAN single point (64 atoms, 72 k-points, spin-polarised): 9.7 min on 16 vCPUs (Intel Xeon).", "r²SCAN relaxation, 5 runs (spin-polarised): from 9 s (2 atoms, 9×9×9 k-mesh, 4 steps) to 19 s (2 atoms, 14×14×14 k-mesh, 5 steps) on 4 vCPUs, summing to 66 s.", "r²SCAN relaxation, 3 runs (spin-polarised): from 28 s (4 atoms, 2,592 k-points, 7 steps) to 9.4 min (64 atoms, 36 k-points, 5 steps) on 16 vCPUs (Intel Xeon), summing to 10 min.", "r²SCAN single point with band energies, 6 runs (spin-polarised): from 12 s (8 atoms, 600 k-points, bands at 16 k-points) to 43 min (64 atoms, 72 k-points, bands at 101 k-points) on 16 vCPUs (Intel Xeon), summing to 86 min.", "The learned potential PET-OMat, relaxations of the shaken end members, with the choice of their supercell (64 atoms): 64 s on 4 vCPUs (Intel Xeon).", "icet and the learned potential PET-OMat, search for a special quasirandom structure, and its relaxation to start DFT from (64 atoms): 13 s on 4 vCPUs (Intel Xeon).", "HSE06 single point with band energies (64 atoms, 4 k-points, bands at 3 k-points, spin-polarised): 8.5 min on 32 vCPUs (Intel Xeon).", "HSE06 single point (64 atoms, 4 k-points, spin-polarised): 4.3 min on 32 vCPUs (Intel Xeon).", "Together these used 35 vCPU-hours.", "Its runs, timed or not, include those on its pure end members."]}}